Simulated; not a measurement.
{"formula": "Y2O2(CN2)", "space_group": "P6_3/mmc", "property": "Bader charges", "method": {"name": "r²SCAN, with Bader's analysis of the density", "program": "our DFT code", "known_error": "In our tests on over 100 crystals, our DFT code's and VASP's mean charges of an element differed by 0.01 e in the median, and by about 0.3 e at most, in perchlorates, where our DFT code's match a calculation with all the electrons."}, "notes": ["A Bader charge is not an oxidation state: in a salt it's usually smaller, and in an alloy it also counts how the atoms share the space.", "Our own script averages the atoms' charges, and gives any maximum of the density on a bond between two like atoms of a non-metal or metalloid to those atoms.", "The remaining notes are on the crystal's structure and ground state.", "The gap in r²SCAN is typically 20 to 30% too narrow, by our tests."], "structure": {"cell": {"a": 3.707, "c": 16.367}, "sites": [["Y", "4f", "1/3", "2/3", 0.0887], ["C", "2b", 0, 0, 0.25], ["O", "4f", "1/3", "2/3", 0.5516], ["N", "4e", 0, 0, 0.175]], "relaxed_in": "r²SCAN", "starting_structure": "a calculated one from the Materials Project"}, "values": {"mean_charges_e": {"Y": 2.22, "C": 1.76, "O": -1.43, "N": -1.67}, "mean_basin_volumes_Å3": {"Y": 12.8, "C": 7.5, "O": 14.0, "N": 18.2}}, "ground_state": {"method": "r²SCAN", "program": "our DFT code", "energy_above_hull_meV_per_atom": 0, "magnetic_order": "none"}, "run_times": {"this_property": ["Our DFT code, r²SCAN single point with Bader charges (14 atoms, 300 k-points): 12 s on 4 vCPUs (AMD EPYC)."]}}